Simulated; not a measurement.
{"formula": "Cu3Sb(PO4)4", "space_group": "Pm", "property": "magnetic ground state among collinear orders", "method": {"name": "r²SCAN", "program": "dft", "known_error": "On insulators without a U in our tests, it told rightly whether a magnet has a net moment or is an antiferromagnet in 124 of 135, missed measured ordered moments by 0.4 μB on average, and gave an order to 9 of 22 that really have none. Its competing phases and elements may have used any of our builds. Put on one zero, their energies agreed within 0.13 meV per atom in nine of ten, but about one magnetic run in fifty ended in another state."}, "notes": ["The moments are spins alone, and a site's is that within a sphere whose radius is about 0.4 of its atom's shortest bond.", "A label such as Cu1 counts that element's sites, in the structure's order.", "The values with spin–orbit coupling rest on a further run, with no atom moved and the spins started along c. All the others leave it out."], "caution": "Some of these results are doubtful; see the notes after them.", "structure": {"cell": {"a": 4.796, "b": 5.853, "c": 9.66, "beta": 91.62}, "sites": [["Cu", "1a", 0, 0, 0], ["Cu", "1a", 0.3223, 0, 0.518], ["Cu", "1b", 0.5251, 0.5, 0.9532], ["Sb", "1b", 0.8661, 0.5, 0.4404], ["P", "1a", 0.5413, 0, 0.822], ["P", "1a", 0.8269, 0, 0.3087], ["P", "1b", 0.0574, 0.5, 0.1279], ["P", "1b", 0.3059, 0.5, 0.6389], ["O", "1a", 0.1341, 0, 0.3453], ["O", "1a", 0.2289, 0, 0.8425], ["O", "1a", 0.5814, 0, 0.6646], ["O", "1a", 0.7576, 0, 0.1576], ["O", "1b", 0.1279, 0.5, 0.2923], ["O", "1b", 0.2814, 0.5, 0.7908], ["O", "1b", 0.6129, 0.5, 0.5963], ["O", "1b", 0.7414, 0.5, 0.1198], ["O", "2c", 0.1991, 0.2909, 0.066], ["O", "2c", 0.1379, 0.3029, 0.5615], ["O", "2c", 0.702, 0.2035, 0.8915], ["O", "2c", 0.6792, 0.2114, 0.3831]], "relaxed_in": "r²SCAN", "starting_structure": "a calculated one from the Materials Project"}, "values": {"magnetic_order": "antiferromagnetic", "kind_of_order_is_decided_in_this_method": true, "net_moment_μB_per_formula_unit": 0.0, "site_moments_μB": {"Cu1": [0.95, -0.95], "Cu2": [0.68, -0.68], "Cu3": [0.79, -0.79], "O1": [0.05, -0.05], "O2": [0.11, -0.11], "O3": [0.03, -0.03], "O4": [0.07, -0.07], "O6": [0.04, -0.04], "O8": [0.08, -0.08], "O9": [0.1, -0.1, 0.03, -0.03], "O11": [0.16, -0.16, 0.05, -0.05]}, "with_spin_orbit": {"sizes_of_spin_moments_μB": {"Cu": {"from": 0.68, "to": 0.94}, "O": {"from": 0.0, "to": 0.16}}}, "without_it_on_the_same_k_points": {"sizes_of_spin_moments_μB": {"Cu": {"from": 0.68, "to": 0.95}, "O": {"from": 0.0, "to": 0.16}}}, "list_of_orders": [{"order": "the ground state's order (spins opposed in half of the Cu1–Cu3 pairs at 3.73 Å, none of the Cu1–Cu1 pairs at 4.79 Å, all of the Cu1–Cu2 pairs at 4.95 Å and none at 5.19 Å)", "energy_meV_per_magnetic_atom": -14.4}, {"order": "spins opposed in half of the Cu1–Cu3 pairs at 3.73 Å, none of the Cu1–Cu1 pairs at 4.79 Å, all of the Cu1–Cu2 pairs at 4.95 Å and all at 5.19 Å", "energy_meV_per_magnetic_atom": -13.7}, {"order": "spins opposed in half of the Cu1–Cu3 pairs at 3.73 Å, all of the Cu1–Cu1 pairs at 4.79 Å, all of the Cu1–Cu2 pairs at 4.95 Å and none at 5.19 Å", "energy_meV_per_magnetic_atom": -13.2}, {"order": "parallel spins", "energy_meV_per_magnetic_atom": 0}, {"order": "spins opposed in all of the Cu1–Cu3 pairs at 3.73 Å, all of the Cu1–Cu1 pairs at 4.79 Å, all of the Cu1–Cu2 pairs at 4.95 Å and all at 5.19 Å", "energy_meV_per_magnetic_atom": 3.3}]}, "ground_state": {"method": "r²SCAN", "program": "dft", "energy_above_hull_meV_per_atom": 81}, "notes_on_the_results": {"notes": ["By their coarse meshes of k-points, the list's energies can be several meV off.", "Spins are opposed in half of the Cu1–Cu3 pairs at 3.73 Å and in half at 3.90 Å. The spins form (011) layers 2.6 Å apart, two up and two down.", "This is the lowest state found from 25 collinear starts. The list's distances and energies, per Cu, are from rougher runs with fewer k-points, on the structure relaxed from parallel spins. With the two compared states relaxed and with the full k-points, this state lies 17.3 meV per Cu below parallel spins. The list leaves out further states, from −13.1 up. In the list, the states at 0 and +3.3 are metals.", "In its magnetic order, a distortion strains the crystal by up to 0.4% and shifts atoms by up to 0.06 Å, which is averaged out in the structure that is given. Before that averaging, Cu3 has 6 O at 1.89 to 2.35 Å; Cu1 has 6 O at 1.90 to 2.14 Å; Cu2 has 6 O (4 at 1.86 to 2.03 and 2 at 2.48 to 2.53 Å).", "The ground state's band edges weren't searched for again with spin–orbit coupling, so its gap with that may be too wide.", "Without a U, the gap in r²SCAN of a compound with moments on an open d shell can be several times too narrow."]}}